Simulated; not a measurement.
{"formula": "Ba2Cu2ZrS5", "space_group": "C2/m", "property": "lattice thermal conductivity", "of": {"temperature_K": 300}, "method": {"name": "the phonons' Boltzmann equation with three-phonon, four-phonon and isotope scattering, and wave-like tunnelling between branches, on forces from r²SCAN", "program": "The DFT code, phono3py 4.13 and FourPhonon 1.3, with our own scripts for the force constants", "known_error": "In our test of r²SCAN near 300 K on 7 crystals with such strongly damped phonons, it was typically a factor of 1.4 from the measured value, and mostly too low."}, "notes": ["The crystal is taken as perfectly ordered, and any mixing of its elements on one kind of site, as in a solid solution, would usually lower the conductivity, and greatly if their masses differ widely.", "The conductivity is a mean over directions, for the perfect lattice as it is at 0 K, whether or not that survives to this temperature.", "The force constants were fitted to the forces in 142 randomly displaced supercells, with Born charges found by perturbation theory with r²SCAN.", "The strongest bonds set the cubic forces' share, which says little of a loosely held atom.", "The carriers' medians are weighted by the heat that each mode carries, and that of the free path needn't be the product of the other two. These medians follow whichever modes still carry the heat, so more scattering can raise them.", "Branches are counted from the lowest at each wavevector.", "The phonons' mesh has 1,050 wavevectors, and a listed mode's share of the heat is that of all its equivalent wavevectors together. The modes nearest Γ also stand for the longer waves that the mesh misses, so their shares, and those of the lowest frequencies, depend on the mesh.", "Tunnelling between branches is in the conductivity, and is left out of the shares of the heat and of the medians.", "An element's sites are numbered in the order in which the structure lists them.", "Wavevectors q are in the reciprocal axes of the conventional cell.", "The remaining notes are on the crystal's structure and ground state.", "r²SCAN puts Cu's and Ag's filled d levels too high, so such a compound's gap is typically 0.6 to 1.1 eV too narrow, and can close."], "caution": "Some of these results are doubtful; see the notes after them.", "structure": {"cell": {"a": 13.687, "b": 3.954, "c": 9.175, "beta": 116}, "sites": [["Ba", "4i", 0.1784, 0, 0.701], ["Cu", "4i", 0.4496, 0, 0.7099], ["Zr", "2a", 0, 0, 0], ["S", "2d", 0, 0.5, 0.5], ["S", "4i", 0.1423, 0, 0.2995], ["S", "4i", 0.3906, 0, 0.0547]], "relaxed_in": "r²SCAN", "starting_structure": "a calculated one, made by putting other elements into a structure from the Materials Project or the Crystallography Open Database and relaxing it with the learned potential PET-OMat"}, "values": {"conductivity_W_per_m_K": 2.1, "conductivity_by_axis_W_per_m_K": {"a": 1.7, "b": 3.0, "c": 1.6}, "principal_conductivities_W_per_m_K": [1.5, 1.8, 3.0], "isotopically_pure_conductivity_W_per_m_K": 2.1, "conductivity_in_100_nm_grains_W_per_m_K": 1.6, "conductivity_by_axis_within_one_100_nm_grain_W_per_m_K": {"a": 1.2, "b": 2.5, "c": 1.1}, "frequency_below_which_heat_is_carried_in_100_nm_grains_cm-1": {"50%": 59, "90%": 125}, "percent_of_heat_by_the_lowest_three_branches_in_100_nm_grains": 54, "lattice_thermal_diffusivity_mm2_per_s": 1.2, "isochoric_heat_capacity_MJ_per_m3_K": 1.73, "heat_carriers": {"median_free_path_nm": 17, "median_speed_km_per_s": 2.2, "median_lifetime_ps": 8.1, "percent_of_heat_capacity_that_carries_half_the_heat": 1.1}, "frequency_below_which_heat_is_carried_cm-1": {"50%": 46, "90%": 106}, "percent_of_heat_by_frequency_cm-1": {"0 to 20": 11, "20 to 40": 33, "40 to 60": 17, "60 to 80": 16, "80 to 100": 11, "100 to 120": 4, "120 to 140": 2, "140 to 160": 2, "over 160": 4}, "percent_of_heat_by_branch": {"1": 22, "2": 20, "3": 22, "4": 6, "5": 5, "6": 5, "7 to 30": 21}, "modes_that_carry_the_most_heat": [{"branch": 3, "at": "q = (1/5, 0, 0)", "equivalent_wavevectors": 2, "frequency_cm-1": 24, "speed_km_per_s": 4.4, "lifetime_ps": 44, "percent_of_heat": 2.8}, {"branch": 3, "at": "q = (0, 0, 1/7)", "equivalent_wavevectors": 2, "frequency_cm-1": 25, "speed_km_per_s": 4.3, "lifetime_ps": 37, "percent_of_heat": 2.3}, {"branch": 3, "at": "q = (1/5, 0, −1/7)", "equivalent_wavevectors": 2, "frequency_cm-1": 27, "speed_km_per_s": 4.5, "lifetime_ps": 30, "percent_of_heat": 2.0}, {"branch": 2, "at": "q = (1/5, 1/15, −1/7)", "equivalent_wavevectors": 4, "frequency_cm-1": 24, "speed_km_per_s": 2.8, "lifetime_ps": 32, "percent_of_heat": 1.5}, {"branch": 3, "at": "q = (0, 1/15, 0)", "equivalent_wavevectors": 2, "frequency_cm-1": 28, "speed_km_per_s": 4.8, "lifetime_ps": 16, "percent_of_heat": 1.4}, {"branch": 3, "at": "q = (1/5, 1/15, −1/7)", "equivalent_wavevectors": 4, "frequency_cm-1": 37, "speed_km_per_s": 4.3, "lifetime_ps": 13, "percent_of_heat": 1.4}, {"branch": 1, "at": "q = (0, 1/15, 0)", "equivalent_wavevectors": 2, "frequency_cm-1": 13, "speed_km_per_s": 2.3, "lifetime_ps": 68, "percent_of_heat": 1.4}, {"branch": 1, "at": "q = (0, 0, 1/7)", "equivalent_wavevectors": 2, "frequency_cm-1": 14, "speed_km_per_s": 2.5, "lifetime_ps": 64, "percent_of_heat": 1.3}], "heat_capacity_weighted_anharmonic_linewidth_percent_of_frequency": 4.1, "cubic_forces_at_classical_thermal_displacements_percent_of_harmonic": 22, "four_phonon_percent_of_heat_carrying_phonons_scattering": 13, "tunnelling_percent_of_conductivity": 10}, "ground_state": {"method": "r²SCAN", "program": "dft", "energy_above_hull_meV_per_atom": 0, "magnetic_order": "none"}, "notes_on_the_results": {"notes": ["The direction of the lowest principal value lies 18° from c.", "The conductivity would be 16% higher without four-phonon scattering, and 2% lower in the relaxation-time approximation.", "Our own correction for the longest sound waves, which phono3py's mesh samples poorly, gives 11% of the conductivity.", "The grains' walls are taken to scatter every phonon. The conductivity in grains includes 0.21 W/(m K) of tunnelling, which was calculated again with the walls' scattering added to the modes' widths. The values by axis within one grain include tunnelling.", "Tunnelling isn't calculated again for the mean values without four-phonon scattering and with one isotope of each element, but is held at 0.21 W/(m K).", "By the fitted force constants, the lowest optical mode at Γ is 53 cm⁻¹, moving the atoms mostly along b, with 72% of its kinetic energy on Zr and 19% on Cu; and the lowest mode of the waves that double the cell, at q = (0, 0, 1/2), is 44 cm⁻¹, moving the atoms mostly along b, with 67% of its kinetic energy on Zr and 19% on S (14% on S3). A mode can be low because its atoms are heavy, so these shares needn't show which atom is held most loosely.", "At 300 K its phonons are strongly damped. Heat then also shifts their frequencies, which is left out, and can change the value by a third or more.", "A separate calculation of its harmonic spectrum, by frozen waves, found no imaginary mode at its own wavevectors."]}, "run_times": {"this_property": ["Drawing of randomly displaced supercells: 2 s on 4 vCPUs (AMD EPYC).", "r²SCAN single point, 146 runs: from 12 s (30 atoms, 24 k-points) to 50 s (50 atoms, 28 k-points) on 16 vCPUs (AMD EPYC), summing to 52 min.", "r²SCAN DFPT permittivity and Born charges with their ground state (10 atoms, 200 k-points, further k-points of its own for the field's response): 1.8 min on 16 vCPUs (AMD EPYC).", "phono3py and FourPhonon, phonon Boltzmann transport with three-phonon scattering and randomly sampled four-phonon processes, after a fit of force constants to given forces (10 atoms, 1,050 three-phonon q-points): 5.5 min on 16 vCPUs (AMD EPYC).", "Together these used 16 vCPU-hours."]}}